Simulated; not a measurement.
{"formula": "Sc2Hf3Zr", "space_group": "C2/c", "property": "orbital make-up of the electronic states", "method": {"name": "r²SCAN, with Löwdin's projections of the states", "program": "our DFT code", "known_error": "In our tests on 61 crystals, our DFT code and VASP agreed within 0.05 eV on a centre and 1 point on a share nine times in ten, but another choice of orbitals often changes a share by 10 to 60% of itself, and typically moves a centre by 0.1 eV, or by 0.3 for an early metal's d and 0.7 for a metal's p."}, "notes": ["Our DFT code projects the states on free atoms' orbitals, made orthogonal by Löwdin's method, and our own script averages over energy, so counts and shares are approximate.", "A shell's centre is the mean energy of the middle 80% of its filled states, over all its element's atoms, and its marks are the means around their 10% and 90% points. Its count includes its share of the bonds, so a formally empty shell has one too.", "Energies are from the Fermi level, and states are counted down to −17 eV. A shell may have gaps between its marks, so its centre is a mean and needn't be a level. Weight in a distant band can pull a mark far out, and the centre too.", "Densities of states are of both spins, and are converged to about 5%, except beside narrow peaks and in dips. Those at the Fermi level are averaged over about 0.1 eV, so beside a steep edge they take in its tail.", "The rest of the states lies in shells that aren't named, such as most elements' outer s, or in no orbital, as between the atoms. Most metals' empty p shells aren't projected on, so their neighbours' counts and shares take in part of that weight.", "The d shell of Sc is wide enough to take in part of the neighbours' states, so its weight in the filled states and at the Fermi level can be too high.", "These states are calculated without spin–orbit coupling, which would split Hf 5d."], "values": {"filled_shells": {"Sc 3d": {"electrons_per_atom": 1.8, "centre_eV": -1.14, "lower_mark_eV": -2.7, "upper_mark_eV": -0.2}, "Hf 5d": {"electrons_per_atom": 3.1, "centre_eV": -1.27, "lower_mark_eV": -2.6, "upper_mark_eV": -0.3}, "Zr 4d": {"electrons_per_atom": 3.1, "centre_eV": -1.45, "lower_mark_eV": -2.9, "upper_mark_eV": -0.3}}, "states_at_the_fermi_level_per_eV_per_atom": 1.21, "mean_states_per_eV_per_atom_in_ranges_from_the_fermi_level": {"−1.5 to 0 eV": 1.22, "−0.3 to 0 eV": 1.4, "0 to 0.3 eV": 0.93, "0 to 1.5 eV": 1.23}, "shares_at_the_fermi_level_percent": {"Hf 5d": 41, "Sc 3d": 28, "Zr 4d": 14, "the rest": 18}, "states_at_the_fermi_level_per_eV_per_atom_of_its_element": {"Sc 3d": 1.0, "Hf 5d": 0.99, "Zr 4d": 0.98}}, "structure": {"cell": {"a": 15.742, "b": 6.487, "c": 5.601, "beta": 103.82}, "sites": [["Sc", "8f", 0.1666, 0.1246, 0.0277], ["Hf", "4e", 0, 0.1302, 0.25], ["Hf", "8f", 0.165, 0.3762, 0.5226], ["Zr", "4e", 0, 0.6236, 0.25]], "relaxed_in": "r²SCAN", "starting_structure": "a calculated one from the Alexandria database"}, "ground_state": {"method": "r²SCAN", "program": "our DFT code", "energy_above_hull_meV_per_atom": 59, "magnetic_order": "none"}, "notes_on_the_results": {"notes": ["Within 1.5 eV of the Fermi level the density of states, per eV and atom and averaged over about 0.1 eV, is highest (1.51) at +1.05 eV. Within 1.5 eV of the Fermi level it is lowest (0.84) at +0.25 eV."]}, "run_times": {"this_property": ["Our DFT code, r²SCAN single point with density of states (12 atoms, 252 k-points, 1,452-point k-mesh for the density of states): 2.1 min on 16 vCPUs (Intel Xeon)."]}}